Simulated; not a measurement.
{"formula": "MgSO3", "space_group": "P2_1/c", "property": "refractive index and optical absorption", "method": {"name": "r²SCAN by independent particles, moved to HSE06's gap, without excitons, local fields, phonons or spin–orbit coupling", "program": "dft", "known_error": "In our tests on 54 crystals with direct gaps over 1.2 eV, it missed the refractive index measured below the gap by 3% on average, while Abbe numbers were about a quarter too high, and absorption near the edge was often only half the measured."}, "notes": ["Local fields, which are strong in a molecule or a molecular ion, would lower the index most along its bonds, and can halve the birefringence.", "The onsets share the error of HSE06's gap. In our tests on 19 crystals other than halides to which it gave over 6 eV, HSE06 missed the measured gap, mostly an edge of absorption, by 0.65 eV on average, and was usually too narrow.", "Coordinates of k are in the reciprocal axes of the conventional cell.", "The remaining notes are on the crystal's structure and ground state.", "The gap in r²SCAN is typically 20 to 30% too narrow, by our tests."], "structure": {"cell": {"a": 4.294, "b": 8.72, "c": 6.426, "beta": 92.55}, "sites": [["Mg", "4e", 0.2281, 0.2251, 0.4652], ["S", "4e", 0.254, 0.5715, 0.2918], ["O", "4e", 0.0925, 0.1144, 0.1841], ["O", "4e", 0.2436, 0.1006, 0.7403], ["O", "4e", 0.3147, 0.652, 0.085]], "relaxed_in": "r²SCAN", "starting_structure": "a calculated one from the Materials Project"}, "values": {"refractive_index_at_long_wavelengths": 1.7, "electronic_permittivity": 2.88, "refractive_index_at_589_nm": 1.72, "refractive_index_at_589_nm_by_polarisation": {"at 36° from c": 1.64, "along b": 1.75, "at 34° from a": 1.75}, "birefringence_at_long_wavelengths": 0.102, "birefringence_at_589_nm": 0.109, "abbe_number": 55, "onset_of_direct_absorption_at_1_per_μm_eV": 6.73, "onset_above_band_gap_eV": 0.02, "onset_of_direct_absorption_at_10_per_μm_eV": 6.9, "direct_absorption_at_589_nm_per_μm": 0, "efficiency_of_an_ideal_solar_cell_0.5_μm_thick_by_direct_absorption_percent": 0.0}, "ground_state": {"method": "r²SCAN", "program": "dft", "energy_above_hull_meV_per_atom": 106, "magnetic_order": "none"}, "notes_on_the_results": {"notes": ["Every transition is moved up by 1.11 eV, which makes the least direct gap 6.73 eV, as in HSE06. That is also its band gap, to within 0.02 eV.", "The transition across r²SCAN's least direct gap, at the zone-boundary point k = (0.5, 0, 0), is allowed: its Kane energy 2|p|²/m is 1.39 eV, as a mean over polarisations.", "Some polarisation reaches 1 per μm at 6.73 eV, and at 6.93 eV all of them do, a spread of 0.20 eV. The first polarisation lies at 39° from a and the last at 43° from c, 88° apart.", "Up to 14 eV, the mean ε₂, smoothed by 0.1 eV, has peaks of 2.7 at 8.2 eV and 2.5 at 11.5 eV.", "The remaining notes are on the crystal's structure and ground state.", "Another structure of this formula, one from the Materials Project in space group R-3, lies 29 meV per atom below the crystal."]}, "run_times": {"this_property": ["HSE06 single point with band energies (20 atoms, 24 k-points, bands at 6 k-points): 20 s on 16 vCPUs (Intel Xeon).", "r²SCAN single point with independent-particle optics (20 atoms, 84 k-points, 127 bands, k·p interpolation between the k-points): 96 s on 4 vCPUs (Intel Xeon).", "r²SCAN single point with independent-particle optics (20 atoms, 84 k-points, 1 k-point for the optics, 39 empty bands): 36 s on 4 vCPUs (Intel Xeon).", "Together these used 14 vCPU-minutes."]}}